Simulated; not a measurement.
{"formula": "Sr3TeS2", "space_group": "Immm", "property": "band gap under pressure", "method": {"name": "r²SCAN+rVV10, from cells of slightly less and more volume with the shape and atoms relaxed, at 0 K", "program": "dft", "known_error": "In our tests of r²SCAN on nine mostly stiff crystals without moments, the gap's dE/d ln V was on average 1.0 eV from the measured one and its dE/dP 7 meV per GPa, though a soft crystal's error per GPa can be many times that."}, "notes": ["The slopes leave out spin–orbit coupling, which can change them.", "The remaining notes are on the crystal's structure and ground state.", "The gap in r²SCAN+rVV10 is typically 20 to 30% too narrow, by our tests.", "With spin–orbit coupling a gap in r²SCAN+rVV10 is usually too narrow, so it needn't be nearer the real one than the gap without."], "structure": {"cell": {"a": 4.384, "b": 6.296, "c": 13.246}, "sites": [["Sr", "2a", 0, 0, 0], ["Sr", "4i", 0, 0, 0.3176], ["Te", "2d", 0.5, 0, 0.5], ["S", "4j", 0.5, 0, 0.165]], "relaxed_in": "r²SCAN+rVV10", "starting_structure": "a calculated one from the Alexandria database"}, "values": {"gap_slope_with_pressure_meV_per_GPa": -55.3, "gap_slope_with_log_volume_eV": 2.56, "least_direct_gap_slope_with_log_volume_eV": 2.04, "hydrostatic_bulk_modulus_GPa": 46.2}, "ground_state": {"method": "r²SCAN+rVV10", "program": "dft", "energy_above_hull_meV_per_atom": 55, "band_gap_eV": 2.18, "band_gap_with_spin_orbit_eV": 2.08, "magnetic_order": "none"}, "notes_on_the_results": {"notes": ["With 2% less and more volume (steps of 0.02 in ln V), and the shape and atoms relaxed, the pressure changes by +0.96 and −0.88 GPa, which is a bulk modulus of 46.2 GPa. Each 1% of volume changes a by 0.32%, b by 0.35% and c by 0.33%.", "The r²SCAN+rVV10 gap changes by −52 meV when squeezed and by +50 meV when stretched, so dE/d ln V is 2.56 eV and dE/dP is −55.3 meV per GPa.", "The least direct gap changes by −42 meV when squeezed and by +40 meV when stretched, so its dE/d ln V is 2.04 eV and its dE/dP is −44.1 meV per GPa."]}, "run_times": {"this_property": ["r²SCAN+rVV10 relaxation in a fixed cell, 6 runs (6 atoms, 192 k-points): from 5 s to 16 s (both of those: 3 steps) on 16 vCPUs, summing to 56 s.", "r²SCAN+rVV10 single point with band energies, 3 runs (6 atoms, 48 k-points, bands at 46 k-points): 9 to 11 s each on 4 vCPUs (Intel Xeon), summing to 29 s.", "Together these used 17 vCPU-minutes."]}}